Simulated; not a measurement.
{"formula": "LaRh2GaSb", "space_group": "P4/nmm", "property": "orbital make-up of the electronic states", "method": {"name": "r²SCAN, with Löwdin's projections of the states", "program": "our DFT code", "known_error": "In our tests on 61 crystals, our DFT code and VASP agreed within 0.05 eV on a centre and 1 point on a share nine times in ten, but another choice of orbitals often changes a share by 10 to 60% of itself, and typically moves a centre by 0.1 eV, or by 0.3 for an early metal's d and 0.7 for a metal's p."}, "notes": ["Our DFT code projects the states on free atoms' orbitals, made orthogonal by Löwdin's method, and our own script averages over energy, so counts and shares are approximate.", "A shell's centre is the mean energy of the middle 80% of its filled states, over all its element's atoms, and its marks are the means around their 10% and 90% points. Its count includes its share of the bonds, so a formally empty shell has one too.", "Energies are from the Fermi level, and states are counted down to −12 eV, or −17 for La 5d, Ga 4s, Ga 4p, Sb 5s and Sb 5p. A shell may have gaps between its marks, so its centre is a mean and needn't be a level. Weight in a distant band can pull a mark far out, and the centre too.", "Densities of states are of both spins, and are converged to about 5%, except beside narrow peaks and in dips. Those at the Fermi level are averaged over about 0.1 eV, so beside a steep edge they take in its tail.", "The rest of the states lies in shells that aren't named, such as most elements' outer s, or in no orbital, as between the atoms. Most metals' empty p shells aren't projected on, so their neighbours' counts and shares take in part of that weight.", "The d shell of La is wide enough to take in part of the neighbours' states, so its weight in the filled states and at the Fermi level can be too high.", "The f shell of La is empty in the free atom, so its count is mixed in from other states, and its weight in the filled states and at the Fermi level depends much on the projection.", "These states are calculated without spin–orbit coupling, which would split Sb 5p."], "structure": {"origin_choice": 2, "cell": {"a": 4.374, "c": 10.574}, "sites": [["La", "2c", 0.25, 0.25, 0.2608], ["Rh", "2a", 0.75, 0.25, 0], ["Rh", "2c", 0.25, 0.25, 0.6158], ["Ga", "2b", 0.75, 0.25, 0.5], ["Sb", "2c", 0.25, 0.25, 0.8608]], "relaxed_in": "r²SCAN", "starting_structure": "a calculated one from the Open Quantum Materials Database"}, "values": {"filled_shells": {"La 5d": {"electrons_per_atom": 2.1, "centre_eV": -2.52, "lower_mark_eV": null, "upper_mark_eV": -0.2}, "La 4f": {"electrons_per_atom": 0.2, "centre_eV": -1.8, "lower_mark_eV": -4.7, "upper_mark_eV": -0.2}, "Rh 4d": {"electrons_per_atom": 8.4, "centre_eV": -2.59, "lower_mark_eV": -4.5, "upper_mark_eV": -1.2}, "Ga 4s": {"electrons_per_atom": 1.1, "centre_eV": -6.68, "lower_mark_eV": -8.4, "upper_mark_eV": -2.8}, "Ga 4p": {"electrons_per_atom": 2.0, "centre_eV": -2.85, "lower_mark_eV": -6.4, "upper_mark_eV": -0.2}, "Sb 5s": {"electrons_per_atom": 1.4, "centre_eV": -10.32, "lower_mark_eV": -10.8, "upper_mark_eV": -6.8}, "Sb 5p": {"electrons_per_atom": 3.3, "centre_eV": -3.9, "lower_mark_eV": -5.2, "upper_mark_eV": -1.1}}, "states_at_the_fermi_level_per_eV_per_atom": 0.87, "mean_states_per_eV_per_atom_in_ranges_from_the_fermi_level": {"−1.5 to 0 eV": 0.57, "−0.3 to 0 eV": 0.82, "0 to 0.3 eV": 0.88, "0 to 1.5 eV": 0.52}, "shares_at_the_fermi_level_percent": {"Rh 4d": 37, "La 5d": 24, "Ga 4p": 19, "Sb 5p": 11, "La 4f": 3, "Ga 4s": 1, "Sb 5s": 1, "the rest": 5}, "states_at_the_fermi_level_per_eV_per_atom_of_its_element": {"La 5d": 1.03, "La 4f": 0.11, "Rh 4d": 0.8, "Ga 4s": 0.039, "Ga 4p": 0.84, "Sb 5s": 0.027, "Sb 5p": 0.47}}, "ground_state": {"method": "r²SCAN", "program": "our DFT code", "energy_above_hull_meV_per_atom": 50, "magnetic_order": "none"}, "notes_on_the_results": {"notes": ["Part of La 5d lies far down, among the s bands, which pull its lower mark down to −7.2 eV, so that isn't given as a value.", "Within 1.5 eV of the Fermi level the density of states, per eV and atom and averaged over about 0.1 eV, is highest (0.92) at the lower end of that range. Within 1.5 eV of the Fermi level it is lowest (0.33) at +1.05 eV."]}, "run_times": {"this_property": ["Our DFT code, r²SCAN single point with density of states (10 atoms, 256 k-points, 1,575-point k-mesh for the density of states): 17 s on 16 vCPUs (AMD EPYC)."]}}